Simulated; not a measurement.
{"formula": "Nb3WSe2S6", "space_group": "Imm2", "property": "magnetic ground state among collinear orders", "method": {"name": "r²SCAN+rVV10", "program": "dft", "known_error": "On metals with no moment on V to Ni or in an f shell in our tests, it told rightly whether a magnet has a net moment or is an antiferromagnet in 4 of 7, gave moments to 7 of 18 that have no magnetic order, and made weak magnets' moments several times too large. Its competing phases and elements may have used any of our builds. Put on one zero, their energies agreed within 0.13 meV per atom in nine of ten, but about one magnetic run in fifty ended in another state."}, "notes": ["The moments are spins alone, and a site's is that within a sphere whose radius is about 0.4 of its atom's shortest bond.", "A label such as Nb2 counts that element's sites, in the structure's order.", "The values with spin–orbit coupling rest on a further run, with no atom moved and the spins started along c. All the others leave it out.", "r²SCAN+rVV10 can give a metal moments that are too large, or that the real one lacks, and can choose the wrong order."], "caution": "Some of these results are doubtful; see the notes after them.", "structure": {"cell": {"a": 3.333, "b": 24.725, "c": 5.774}, "sites": [["Nb", "2a", 0, 0, 0], ["Nb", "4d", 0, 0.2498, -0.0036], ["W", "2b", 0, 0.5, 0.9914], ["Se", "4d", 0, 0.1798, 0.3302], ["S", "4d", 0, 0.0609, 0.656], ["S", "4d", 0, 0.3122, 0.3293], ["S", "4d", 0, 0.4378, 0.6675]], "relaxed_in": "r²SCAN+rVV10", "starting_structure": "a calculated one, made by putting other elements into a structure from the Materials Project or the Crystallography Open Database and relaxing it with the learned potential PET-OMat"}, "values": {"magnetic_order": "ferromagnetic", "kind_of_order_is_decided_in_this_method": false, "net_moment_μB_per_formula_unit": 1.87, "magnetisation_T": 0.092, "site_moments_μB": {"Nb2": 0.47}, "spin_polarisation_at_fermi_level_percent": -18, "with_spin_orbit": {"sizes_of_spin_moments_μB": {"Nb": {"from": 0.03, "to": 0.46}}, "net_spin_moment_μB_per_formula_unit": 1.86}, "without_it_on_the_same_k_points": {"sizes_of_spin_moments_μB": {"Nb": {"from": 0.04, "to": 0.46}}, "net_spin_moment_μB_per_formula_unit": 1.89}, "list_of_orders": [{"order": "parallel spins", "energy_meV_per_magnetic_atom": 0}, {"order": "spins opposed in none of the Nb2–Nb2 pairs at 3.33 Å, none at 5.77 Å and all at 12.36 Å", "energy_meV_per_magnetic_atom": 1.8}, {"order": "spins opposed in none of the Nb2–Nb2 pairs at 3.33 Å and all at 5.77 Å (0.4 μB on only half of the Nb)", "energy_meV_per_magnetic_atom": 2.7}, {"order": "spins opposed in 1/3 of the Nb2–Nb2 pairs at 3.33 Å, half at 5.77 Å and none at 12.36 Å (0.2 to 0.4 μB on Nb)", "energy_meV_per_magnetic_atom": 10.7}]}, "ground_state": {"method": "r²SCAN+rVV10", "program": "dft", "energy_above_hull_meV_per_atom": 29}, "notes_on_the_results": {"notes": ["By their coarse meshes of k-points, the list's energies can be several meV off.", "The polarisation is averaged over about 0.1 eV, and is negative since it favours the minority spin.", "The magnetic order is undecided, since the lowest states are too close to rank with confidence. One of them has opposed spins and no net moment, and the values are for another.", "This is the lowest state found from 17 collinear starts. The list's distances and energies, per magnetic atom, are from rougher runs with fewer k-points, on the structure relaxed from parallel spins. With the two compared states relaxed and with the full k-points, the best other state (spins opposed in none of the pairs at 3.33 Å and all at 5.77 Å) lies 0.9 meV per magnetic atom higher. The list leaves out further states, from +25 up. The atoms that count as magnetic here are 2/3 of the Nb."]}}